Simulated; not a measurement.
{"formula": "Hf2ZrPd4As4", "space_group": "Pm", "property": "relaxed structure and formation energy", "method": {"name": "r²SCAN", "program": "dft", "known_error": "On compounds other than oxides and halides in our tests, it missed measured formation enthalpies by 0.06 eV per atom and volumes by 1.6% on average. Its competing phases and elements may have used any of our builds. Put on one zero, their energies agreed within 0.13 meV per atom in nine of ten, but about one magnetic run in fifty ended in another state."}, "notes": ["A learned potential took the relaxation's first steps, and DFT finished it. No distortion of lower symmetry was looked for, except any that an order of spins or orbitals brings, so the crystal may be unstable against one.", "The values with spin–orbit coupling rest on a further run, with no atom moved. All the others leave it out.", "The hull is built from a list of measured and predicted phases of these elements, in the same method. Most of those were relaxed by a learned potential and then loosely by DFT, which in a few left the potential's cell as it was.", "In our tests the cohesive energies of 22 transition metals missed by 0.4 eV per atom on average, and a compound carries its elements' errors in proportion.", "The states at the Fermi level are averaged over about 0.1 eV.", "A label such as Hf1 counts that element's sites, in the structure's order.", "Our list of phases has no other structure of this formula, so none was compared."], "values": {"formation_energy_eV_per_atom": -0.875, "energy_above_hull_meV_per_atom": 1, "cohesive_energy_eV_per_atom": 5.08, "band_gap_eV": 0.0, "states_at_fermi_level_per_eV_per_atom": 0.09, "unenhanced_sommerfeld_coefficient_mJ_per_K2_per_mol_of_atoms": 0.21, "density_g_per_cm3": 9.83, "volume_Å3_per_atom": 18.03, "magnetic_order": "none", "formation_energy_with_spin_orbit_eV_per_atom": -0.871, "band_gap_with_spin_orbit_eV": 0.0, "states_at_fermi_level_with_spin_orbit_per_eV_per_atom": 0.09, "dimensions_of_bonding": 3, "is_polar": true, "nearest_neighbours_Å": {"Pd–As": 2.48, "Hf–As": 2.63, "Zr–As": 2.75}, "neighbours": {"Hf1": "5 As (1 at 2.63, 2 at 2.69 and 2 at 2.85 Å), 6 Pd at 3.01 to 3.28 Å and 2 Hf at 3.40 and 3.49 Å", "Hf2": "5 As (3 at 2.77 and 2 at 2.87 Å), 6 Pd at 2.91 to 3.27 Å, 2 Hf at 3.40 and 3.49 Å and 2 Zr at 3.55 Å", "Zr": "5 As (2 at 2.75, 1 at 2.79 and 2 at 2.89 Å), 6 Pd at 2.93 to 3.19 Å and 2 Hf at 3.55 Å", "Pd1": "4 As (1 at 2.52, 2 at 2.55 and 1 at 2.74 Å), 2 Pd at 2.80 Å, 2 Hf at 2.91 and 3.28 Å and 2 Zr at 2.96 Å [PdAs₄ tetrahedron, angles 97 to 117°]", "Pd2": "4 As (1 at 2.48, 2 at 2.53 and 1 at 2.66 Å), 2 Pd at 2.91 Å, 2 Hf at 3.01 and 3.27 Å and 2 Zr at 3.05 Å [PdAs₄ tetrahedron, angles 92 to 119°]", "Pd3": "4 As (2 at 2.52, 1 at 2.54 and 1 at 2.72 Å), 2 Pd at 2.91 Å, 4 Hf (2 at 2.97 and 2 at 3.04 Å) and 1 Zr at 3.19 Å [PdAs₄ tetrahedron, angles 92 to 120°]", "Pd4": "4 As (1 at 2.50, 2 at 2.60 and 1 at 2.72 Å), 2 Pd at 2.80 Å, 1 Zr at 2.93 Å and 4 Hf (2 at 2.99 and 2 at 3.03 Å) [PdAs₄ tetrahedron, angles 97 to 116°]", "As1": "4 Pd (3 at 2.52 and 1 at 2.66 Å), 2 Zr at 2.75 Å and 1 Hf at 2.77 Å", "As2": "4 Pd (1 at 2.48, 2 at 2.60 and 1 at 2.74 Å), 1 Hf at 2.63 Å and 2 Zr at 2.89 Å", "As3": "4 Pd (1 at 2.54, 2 at 2.55 and 1 at 2.72 Å) and 4 Hf (2 at 2.69 and 2 at 2.87 Å)", "As4": "4 Pd (1 at 2.50, 2 at 2.53 and 1 at 2.72 Å), 4 Hf (2 at 2.77 and 2 at 2.85 Å) and 1 Zr at 2.79 Å"}, "shortest_distances_of_other_pairs_Å": {"Zr–Zr": 3.91}, "lowest_mixture_of_other_formulas": [{"formula": "Hf3Pd4As4", "space_group": "Pm", "share_of_atoms": 0.667, "formation_energy_eV_per_atom": -0.847, "structure_is_from": "OQMD"}, {"formula": "Zr3Pd4As4", "space_group": "Pm", "share_of_atoms": 0.333, "formation_energy_eV_per_atom": -0.934, "structure_is_from": "OQMD"}], "energy_above_that_mixture_meV_per_atom": 1}, "structure": {"cell": {"a": 6.599, "b": 3.908, "c": 7.692, "beta": 90.47}, "sites": [["Hf", "1a", 0, 0, 0], ["Hf", "1a", 0.4944, 0, 0.1302], ["Zr", "1b", 0.5763, 0.5, 0.5093], ["Pd", "1a", 0.408, 0, 0.7588], ["Pd", "1a", 0.8967, 0, 0.3805], ["Pd", "1b", 0.1899, 0.5, 0.2572], ["Pd", "1b", 0.6765, 0.5, 0.8813], ["As", "1a", 0.2928, 0, 0.4454], ["As", "1a", 0.8166, 0, 0.6952], ["As", "1b", 0.2694, 0.5, 0.9341], ["As", "1b", 0.7833, 0.5, 0.1939]], "relaxed_in": "r²SCAN", "before_relaxation": {"source": "a calculated one from the Open Quantum Materials Database", "space_group": "Pm", "cell": {"a": 6.598, "b": 3.93, "c": 7.741, "beta": 90.43}, "sites": [["Hf", "1a", 0, 0, 0], ["Hf", "1a", 0.4941, 0, 0.1304], ["Zr", "1b", 0.5751, 0.5, 0.5069], ["Pd", "1a", 0.4052, 0, 0.7583], ["Pd", "1a", 0.8944, 0, 0.3792], ["Pd", "1b", 0.1893, 0.5, 0.2568], ["Pd", "1b", 0.6784, 0.5, 0.8785], ["As", "1a", 0.2892, 0, 0.4459], ["As", "1a", 0.8193, 0, 0.6938], ["As", "1b", 0.2708, 0.5, 0.9339], ["As", "1b", 0.7836, 0.5, 0.192]]}}, "notes_on_the_results": {"notes": ["Through its 5 As, Hf1 shares edges with 4 Hf and 6 Pd, and corners with 4 Hf (Hf–As–Hf 137 to 138°), 4 Zr and 8 Pd. Through its 5 As, Hf2 shares edges with 4 Hf, 2 Zr and 6 Pd, and corners with 4 Hf (Hf–As–Hf 137 to 138°) and 8 Pd. Through its 5 As, Zr shares edges with 2 Hf, 2 Zr and 6 Pd, and corners with 4 Hf and 8 Pd. Through its 4 As, Pd1 shares edges with 2 Hf, 2 Zr and 2 Pd, and corners with 6 Hf and 8 Pd (Pd–As–Pd 100 to 129°). Through its 4 As, Pd2 shares edges with 2 Hf, 2 Zr and 2 Pd, and corners with 6 Hf, 2 Zr and 8 Pd (Pd–As–Pd 101 to 129°). Through their 4 As, Pd3 and Pd4 each share edges with 4 Hf, 1 Zr and 2 Pd, and corners with 2 Hf, 3 Zr and 8 Pd (Pd–As–Pd 98 to 129°).", "The formation energy is relative to hcp Hf, ω-Zr (lower in r²SCAN than its usual form), fcc Pd (ferromagnetic in r²SCAN, unlike the real metal; the moments lower that metal by about 10 meV per Pd atom) and black As (not its usual form).", "No lower state came from starting with parallel spins.", "It has no gap, as the valence and conduction bands overlap, by at least 0.24 eV.", "With spin–orbit coupling it has no gap, as the valence and conduction bands overlap by at least 0.22 eV. Without it there is none, as they overlap by at least 0.24 eV. The two overlaps come from different k-points, so a change in them needn't all be the coupling's."]}, "run_times": {"relaxation_and_ground_state": ["The learned potential PET-MAD, first guess at the structure, which DFT may not use (11 atoms): 14 s on 4 vCPUs (AMD EPYC).", "r²SCAN single point, 2 runs (11 atoms): 23 s (168 k-points, light settings) and 33 s (54 k-points, spin-polarised) on 4 vCPUs (AMD EPYC).", "r²SCAN single point, 3 runs (11 atoms): from 13 s (168 k-points, spin-polarised, light settings) to 18 s (450 k-points) on 16 vCPUs (AMD EPYC), summing to 47 s.", "r²SCAN relaxation (11 atoms, 192 k-points, 6 steps): 27 s on 16 vCPUs (AMD EPYC).", "r²SCAN single point with band energies, 3 runs (11 atoms, 216 k-points): from 17 s (bands at 38 k-points) to 83 s (bands at 1,048 k-points) on 16 vCPUs (AMD EPYC), summing to 2.3 min.", "r²SCAN single point with band energies (11 atoms, 216 k-points, bands at 11 k-points): 36 s on 4 vCPUs (AMD EPYC).", "r²SCAN single point with density of states (11 atoms, 96 k-points, 768-point k-mesh for the density of states): 20 s on 16 vCPUs (AMD EPYC).", "r²SCAN+SOC single point with density of states (11 atoms, 96 k-points, 768-point k-mesh for the density of states): 78 s on 16 vCPUs (AMD EPYC).", "r²SCAN+SOC single point with band energies (11 atoms, 96 k-points, bands at 14 k-points): 32 s on 16 vCPUs (AMD EPYC).", "Together these used 98 vCPU-minutes."]}}